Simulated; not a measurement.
{"material": "amorphous SiO₂/largely crystalline HfO₂ with an oxide layer of 75% Ca and 25% La", "family": "dipole layers between amorphous silica and largely crystalline hafnia", "design": {"dopant": "La", "codopant": "Ca", "share": 75}, "added_cations_1e14_per_cm2": {"Ca": 5.44, "La": 1.81}, "method": "Learned potentials made this structure. NEP89 quenched the two films, and PET-MAD relaxed them, and then, with every mass set to 25 u, melted the middle of the stack at 5000 K, held it at 3200 K for 4.5 ps, cooled it to 1400 K in 9 ps and then to 100 K, and relaxed it. r²SCAN at 500 eV (PAW, Γ point, dipole correction) then relaxed it for up to 12 steps, towards 0.12 eV/Å. Atoms tagged 0 stayed where the potentials put them, and those tagged 2 moved as one body. The undoped stacks' and crystalline oxides' values were calculated beforehand in the DFT code, with the same PAW files. A threshold shift is the vacuum step of a blank, which is the same stack with a layer of HfO₂, less this stack's.", "check_against_measurements": "This method missed its check: for six elements, differences between mean shifts were 0.32 V off, where 0.25 was allowed and predicting no change gives 0.44. That supports a large change's direction, and not its size. The other quantities are unchecked. No measured shift was compared for Ca.", "limits": "There is no silicon channel, gate metal or fixed charge, and the layer was put at the interface by hand. The potentials have no explicit long-range electrostatics. PET-MAD's energies favour large dipoles more than r²SCAN's do, so it probably exaggerates differences between layers. The slab's free faces can set its gap. The melt's height is fixed by an assumed volume for each oxide, which the added thickness mostly repeats.", "note": "This is one small glass. Its step scatters from glass to glass by 0.6 to 1.2 V, depending on the layer, so only the mean of many is a prediction. A state's shares are as the DFT code divides it among the atoms, and another division would give other shares.", "zero_of_the_shifts": "The blank only adds HfO₂ to HfO₂, which should shift nothing, yet its vacuum step lies 0.26 ± 0.05 V from that of the stack with no layer, for an unknown cause. So the zero of these shifts is unsure by about that much, and those from the blank were mostly more negative than the measured ones.", "threshold_shift_of_all_cells_V": {"mean": -0.811, "standard_error": 0.077, "cells": 128, "mean_from_the_stack_with_no_layer": -0.547}, "r2SCAN": {"vacuum_step_hafnia_less_silica_eV": -0.368, "slab_gap_eV": 4.119, "highest_filled_state_shares": {"Si": 0.0, "O": 0.96, "Hf": 0.03, "Ca": 0.0, "La": 0.0}, "lowest_empty_state_shares": {"Si": 0.05, "O": 0.56, "Hf": 0.24, "Ca": 0.06, "La": 0.08}, "threshold_shift_V": -1.105, "largest_force_left_eV_per_angstrom": 0.086, "dopants": {"Ca": {"effective_coordination_number": 5.14, "oxygen_bond_angstrom": 2.354, "share_of_its_oxygens_on_Si": 0.41, "share_of_its_oxygens_on_Hf": 0.67}, "La": {"effective_coordination_number": 4.31, "oxygen_bond_angstrom": 2.354, "share_of_its_oxygens_on_Si": 0.7, "share_of_its_oxygens_on_Hf": 0.3}}, "Si_O_Si_bridges": 42, "oxygens_on_one_Si": 12, "O_O_bonds": 0}, "structure_from_the_learned_potentials": {"cell_angstrom": [10.5, 10.5, 29.0], "elements": "Si Si O O O O O Si O O Si O O O Si O O O Si O O Si Si O O O O Si O O O O Si O Si O Si O Si O O O O O Si O Si Si Si O O Si Si O O O O O O Si O O O O O Si O Si Si O Si O O O O Hf O Hf Hf Hf O O O O O O Hf Hf Hf O O O Hf Hf Hf O O O O O Hf O O O O Hf Hf O O Hf O Hf O O O Hf Hf O O O Hf Hf O O Hf O Hf Hf O Hf O Hf O O O O O O O O O O O O Ca La O O La Ca Ca O O O O Ca O Ca O O Ca", "tags": "00011101010000001100100100011011000111101101111110000000010110110001011022212212211211211212211211212222111122221212121212111122212211111111222211111111111111111", "positions_angstrom": [[7.484, 8.54, 6.336], [7.099, 0.85, 6.324], [1.597, 6.34, 5.993], [4.479, 8.045, 12.13], [8.414, 3.951, 12.727], [7.8, 9.46, 11.415], [4.735, 9.194, 9.002], [2.967, 8.645, 11.915], [6.748, 2.186, 5.458], [10.334, 9.634, 11.802], [2.865, 2.581, 6.46], [6.34, 3.605, 7.568], [8.898, 7.745, 6.382], [1.711, 3.65, 6.024], [1.023, 4.974, 6.635], [5.766, 0.5, 7.224], [5.463, 5.36, 12.168], [10.285, 2.435, 11.619], [5.43, 6.338, 6.099], [4.28, 2.982, 5.82], [7.974, 1.483, 11.896], [6.027, 9.98, 8.474], [9.657, 0.68, 8.154], [5.947, 6.182, 16.735], [5.428, 6.012, 7.714], [2.886, 7.628, 7.95], [1.308, 4.886, 8.237], [3.98, 1.639, 14.783], [6.565, 4.856, 9.944], [9.919, 5.189, 6.443], [6.628, 0.436, 9.658], [10.055, 6.532, 12.927], [6.574, 5.019, 8.351], [10.076, 2.051, 8.949], [5.82, 3.424, 6.027], [9.893, 4.548, 9.929], [7.077, 0.373, 11.21], [3.647, 1.624, 10.571], [5.345, 4.355, 10.961], [6.456, 7.503, 5.669], [1.64, 3.162, 10.174], [1.186, 6.182, 10.711], [7.07, 8.876, 7.884], [2.022, 7.564, 12.684], [9.02, 2.481, 12.692], [5.747, 2.844, 11.384], [1.048, 6.267, 12.374], [4.671, 1.73, 11.828], [9.305, 9.13, 10.662], [3.097, 2.569, 8.06], [2.08, 8.963, 5.864], [1.762, 10.338, 6.694], [2.645, 7.499, 6.345], [8.332, 1.097, 7.344], [2.472, 10.2, 8.138], [7.482, 9.965, 5.524], [10.321, 6.966, 8.394], [2.562, 8.784, 10.358], [4.007, 6.961, 5.656], [0.445, 5.748, 9.358], [3.038, 9.98, 12.823], [2.395, 1.121, 5.94], [9.431, 10.016, 9.278], [4.019, 4.19, 10.025], [0.201, 0.15, 7.024], [9.241, 6.435, 7.272], [7.943, 5.784, 7.964], [0.048, 3.024, 10.142], [3.154, 8.936, 8.872], [9.092, 7.548, 10.565], [3.109, 2.886, 9.638], [5.884, 4.93, 5.371], [5.459, 4.142, 21.612], [5.461, 7.642, 21.606], [7.986, 0.648, 21.806], [0.725, 0.705, 19.043], [7.983, 7.647, 21.803], [4.202, 0.642, 23.189], [5.188, 9.234, 13.607], [9.452, 4.144, 23.201], [2.732, 7.639, 21.796], [5.987, 8.78, 17.665], [0.184, 0.314, 17.104], [0.212, 0.655, 21.608], [9.334, 5.294, 18.829], [1.366, 6.094, 19.849], [4.204, 4.14, 23.195], [10.069, 8.95, 16.744], [7.507, 10.042, 18.238], [5.492, 2.394, 23.569], [8.414, 6.945, 16.716], [0.208, 4.142, 21.618], [9.452, 7.645, 23.19], [5.526, 7.848, 19.468], [7.596, 5.369, 17.78], [3.053, 2.388, 23.624], [2.08, 2.012, 19.961], [3.919, 9.129, 19.793], [0.244, 9.397, 23.552], [5.298, 1.276, 18.723], [1.62, 9.393, 22.085], [0.21, 7.641, 21.608], [2.736, 0.645, 21.799], [3.053, 9.39, 23.61], [1.338, 9.438, 20.033], [6.042, 2.528, 17.312], [4.124, 5.237, 17.409], [5.6, 4.156, 18.305], [8.302, 5.9, 23.623], [9.456, 0.646, 23.193], [5.463, 0.652, 21.61], [1.616, 2.392, 22.098], [1.323, 8.118, 17.51], [5.492, 9.393, 23.557], [8.097, 9.449, 16.299], [6.868, 5.895, 22.095], [0.545, 4.229, 18.684], [7.984, 4.145, 21.815], [2.386, 1.476, 15.045], [3.054, 5.895, 23.621], [2.224, 7.796, 19.24], [6.871, 9.397, 22.093], [9.297, 9.303, 18.729], [5.619, 0.378, 12.05], [6.694, 7.872, 15.979], [2.454, 4.26, 17.841], [4.201, 7.64, 23.185], [1.616, 5.889, 22.097], [8.305, 9.396, 23.621], [3.728, 0.662, 19.696], [0.242, 5.897, 23.569], [6.868, 2.396, 22.1], [3.46, 5.358, 15.566], [4.655, 2.678, 15.834], [7.647, 1.343, 17.584], [7.604, 3.719, 16.697], [6.928, 6.366, 19.628], [3.929, 6.812, 18.634], [6.821, 9.333, 20.023], [0.101, 4.092, 16.726], [8.304, 2.395, 23.629], [5.492, 5.894, 23.561], [0.244, 2.392, 23.572], [2.732, 4.141, 21.812], [2.537, 9.809, 16.117], [1.741, 3.938, 15.294], [1.806, 5.078, 13.152], [4.049, 2.204, 13.231], [8.05, 5.908, 11.788], [3.915, 6.203, 13.596], [9.307, 7.282, 19.851], [10.225, 2.422, 18.834], [9.648, 1.878, 14.047], [0.367, 9.257, 14.945], [4.658, 8.057, 15.048], [0.959, 0.5, 13.268], [7.002, 8.368, 13.965], [9.361, 2.212, 16.436], [2.587, 0.347, 18.119], [4.759, 0.237, 14.943], [9.282, 8.621, 13.531]]}, "structure_after_r2SCAN": {"cell_angstrom": [10.5, 10.5, 29.0], "elements": "Si Si O O O O O Si O O Si O O O Si O O O Si O O Si Si O O O O Si O O O O Si O Si O Si O Si O O O O O Si O Si Si Si O O Si Si O O O O O O Si O O O O O Si O Si Si O Si O O O O Hf O Hf Hf Hf O O O O O O Hf Hf Hf O O O Hf Hf Hf O O O O O Hf O O O O Hf Hf O O Hf O Hf O O O Hf Hf O O O Hf Hf O O Hf O Hf Hf O Hf O Hf O O O O O O O O O O O O Ca La O O La Ca Ca O O O O Ca O Ca O O Ca", "tags": "00011101010000001100100100011011000111101101111110000000010110110001011022212212211211211212211211212222111122221212121212111122212211111111222211111111111111111", "positions_angstrom": [[7.484, 8.54, 6.336], [7.099, 0.85, 6.324], [1.597, 6.34, 5.993], [4.386, 7.955, 12.037], [8.351, 3.959, 12.713], [7.757, 9.467, 11.398], [4.735, 9.194, 9.002], [2.885, 8.577, 11.878], [6.748, 2.186, 5.458], [10.288, 9.562, 11.72], [2.865, 2.581, 6.46], [6.34, 3.605, 7.568], [8.898, 7.745, 6.382], [1.711, 3.65, 6.024], [1.023, 4.974, 6.635], [5.766, 0.5, 7.224], [5.385, 5.278, 12.169], [10.21, 2.423, 11.584], [5.43, 6.338, 6.099], [4.28, 2.982, 5.82], [7.903, 1.461, 11.96], [6.027, 9.98, 8.474], [9.657, 0.68, 8.154], [5.792, 5.845, 16.479], [5.428, 6.012, 7.714], [2.886, 7.628, 7.95], [1.308, 4.886, 8.237], [3.876, 1.534, 14.69], [6.53, 4.842, 9.943], [9.919, 5.189, 6.443], [6.632, 0.452, 9.638], [9.924, 6.59, 12.876], [6.574, 5.019, 8.351], [10.076, 2.051, 8.949], [5.82, 3.424, 6.027], [9.872, 4.532, 9.885], [7.031, 0.38, 11.201], [3.608, 1.571, 10.516], [5.314, 4.3, 10.939], [6.456, 7.503, 5.669], [1.618, 3.148, 10.187], [1.114, 6.213, 10.693], [7.07, 8.876, 7.884], [1.933, 7.528, 12.672], [8.968, 2.497, 12.674], [5.709, 2.781, 11.335], [0.91, 6.269, 12.345], [4.617, 1.679, 11.781], [9.236, 9.084, 10.598], [3.097, 2.569, 8.06], [2.08, 8.963, 5.864], [1.762, 10.338, 6.694], [2.645, 7.499, 6.345], [8.332, 1.097, 7.344], [2.472, 10.2, 8.138], [7.482, 9.965, 5.524], [10.321, 6.966, 8.394], [2.5, 8.774, 10.326], [4.007, 6.961, 5.656], [0.41, 5.734, 9.347], [2.993, 9.898, 12.801], [2.395, 1.121, 5.94], [9.394, 9.996, 9.239], [3.986, 4.162, 10.013], [0.201, 0.15, 7.024], [9.241, 6.435, 7.272], [7.943, 5.784, 7.964], [0.025, 3.034, 10.133], [3.154, 8.936, 8.872], [8.936, 7.522, 10.489], [3.075, 2.862, 9.634], [5.884, 4.93, 5.371], [5.206, 3.794, 21.36], [5.209, 7.295, 21.353], [7.734, 0.301, 21.554], [0.494, 0.393, 18.858], [7.731, 7.299, 21.551], [3.95, 0.294, 22.937], [5.116, 9.125, 13.515], [9.2, 3.797, 22.949], [2.48, 7.291, 21.544], [5.743, 8.476, 17.449], [0.023, 0.062, 16.912], [-0.041, 0.307, 21.356], [9.114, 5.012, 18.722], [1.193, 5.743, 19.626], [3.951, 3.792, 22.943], [9.822, 8.708, 16.589], [7.207, 9.822, 18.026], [5.24, 2.046, 23.317], [8.235, 6.784, 16.724], [-0.044, 3.795, 21.366], [9.2, 7.298, 22.938], [5.286, 7.521, 19.229], [7.418, 5.068, 17.632], [2.8, 2.04, 23.372], [1.894, 1.684, 19.734], [3.69, 8.79, 19.581], [-0.008, 9.049, 23.3], [5.16, 0.821, 18.429], [1.368, 9.045, 21.833], [-0.042, 7.293, 21.355], [2.484, 0.298, 21.547], [2.801, 9.042, 23.358], [1.091, 9.078, 19.787], [5.91, 2.259, 17.148], [3.953, 4.856, 17.208], [5.491, 3.837, 18.185], [8.05, 5.553, 23.371], [9.203, 0.298, 22.94], [5.211, 0.305, 21.358], [1.364, 2.045, 21.846], [1.025, 7.784, 17.319], [5.239, 9.046, 23.305], [7.849, 9.242, 16.068], [6.616, 5.547, 21.842], [0.347, 3.972, 18.549], [7.731, 3.798, 21.563], [2.29, 1.285, 14.914], [2.801, 5.547, 23.368], [2.009, 7.456, 19.004], [6.618, 9.049, 21.841], [9.059, 9.19, 18.518], [5.556, 0.325, 11.99], [6.509, 7.574, 15.823], [2.26, 3.958, 17.647], [3.949, 7.292, 22.932], [1.364, 5.542, 21.845], [8.053, 9.048, 23.369], [3.541, 0.324, 19.469], [-0.01, 5.549, 23.317], [6.616, 2.048, 21.848], [3.228, 5.194, 15.428], [4.439, 2.614, 15.773], [7.536, 1.132, 17.494], [7.429, 3.452, 16.481], [6.673, 6.038, 19.41], [3.717, 6.469, 18.373], [6.63, 8.965, 19.78], [-0.13, 3.933, 16.597], [8.052, 2.047, 23.376], [5.24, 5.546, 23.309], [-0.008, 2.044, 23.32], [2.48, 3.794, 21.56], [2.255, 9.58, 15.926], [1.494, 3.774, 15.152], [1.613, 5.025, 13.073], [3.952, 2.159, 13.156], [7.871, 5.98, 11.89], [3.757, 6.093, 13.531], [9.007, 7.098, 19.584], [10.05, 2.149, 18.644], [9.645, 1.868, 13.997], [0.179, 9.089, 14.815], [4.494, 7.986, 14.933], [0.88, 0.432, 13.164], [6.852, 8.0, 13.762], [9.229, 1.992, 16.35], [2.39, -0.013, 17.934], [4.816, 0.226, 14.787], [9.068, 8.681, 13.429]]}, "run_times": ["melt and quench of 2 cells with the learned potential PET-MAD, 64 runs (161 atoms): 1,942 to 5,912 s each on 4 vCPUs (AMD EPYC, Intel Xeon).", "r²SCAN relaxation, 128 runs (161 atoms): 113 to 760 s each on 16 vCPUs (AMD EPYC, Intel Xeon).", "HSE06 single point, 4 runs (161 atoms): 579 to 783 s each on 16 vCPUs (AMD EPYC, Intel Xeon)."]}